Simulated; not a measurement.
{"formula": "Ag2CuPO4", "space_group": "P1", "property": "Seebeck coefficient against doping and temperature", "of": {"carriers": "holes"}, "method": {"name": "Boltzmann equation at a constant relaxation time, on HSE06's bands with spin–orbit coupling, as our own script fitted them to its levels and r²SCAN's", "program": "The DFT code and BoltzTraP2 26.3.1", "known_error": "In our tests on 16 doped crystals with gaps under 1 eV in r²SCAN, it missed 66 measured coefficients by 20 μV/K in the median, and nine in ten by under 70."}, "notes": ["BoltzTraP2 interpolated the bands from 584 k-points that symmetry leaves distinct, and misses further points near the edges by about 1 meV.", "Each mass is that of one parabolic band with as many holes and the same conductivity or Seebeck coefficient.", "The values without an axis are for grains of all orientations side by side. In so low a symmetry the axes are the conductivity's principal ones, which are found anew at each doping and temperature.", "While one sign of carrier conducts, the coefficient depends on how the relaxation time changes with energy, and not on its length. The second set of values has scattering in proportion to the density of states, which in doped crystals missed measurements by more, nearly always falling short, and sometimes had the wrong sign.", "Doping only moves the Fermi level in the static crystal's bands, which is crude at 10²¹ per cm³. Phonon drag and polarons are left out, and whether the crystal can be so doped or so heated isn't calculated.", "The remaining notes are on the crystal's structure and ground state.", "r²SCAN binds monovalent Cu in oxides too weakly against divalent Cu and the metal, by about 0.1 eV for each Cu atom in our test against measurement. So it makes Cu₂O unstable against CuO and Cu, though the real one is stable.", "r²SCAN puts Cu's and Ag's filled d levels too high, so such a compound's gap is typically 0.8 to 1.5 eV too narrow, and can close."], "caution": "Some of these results are doubtful; see the notes after them.", "values": {"net_doping_per_cm3": [1e+18, 1e+19, 1e+20, 1e+21], "seebeck_coefficient_microvolt_per_K": {"300 K": [662, 464, 272, 107], "600 K": [751, 553, 356, 167], "900 K": [792, 595, 397, 202]}, "seebeck_coefficient_with_scattering_by_density_of_states_microvolt_per_K": {"300 K": [586, 390, 206, 75], "600 K": [694, 496, 301, 122], "900 K": [732, 547, 350, 160]}, "seebeck_coefficient_by_axis_microvolt_per_K": {"best conducting": {"300 K": [664, 466, 274, 106], "600 K": [750, 551, 354, 164], "900 K": [789, 592, 394, 199]}, "second": {"300 K": [664, 467, 274, 108], "600 K": [754, 556, 358, 169], "900 K": [792, 595, 397, 202]}, "third": {"300 K": [649, 452, 263, 110], "600 K": [753, 554, 358, 173], "900 K": [800, 604, 406, 214]}}, "conductivity_over_relaxation_time_1e18_per_ohm_m_s": {"300 K": [0.0095, 0.095, 0.94, 8.9], "600 K": [0.0086, 0.086, 0.86, 8.2], "900 K": [0.0076, 0.076, 0.75, 7.1]}, "conductivity_over_relaxation_time_by_axis_1e18_per_ohm_m_s": {"best conducting": {"300 K": [0.016, 0.16, 1.6, 15], "600 K": [0.014, 0.14, 1.4, 13], "900 K": [0.012, 0.12, 1.2, 12]}, "second": {"300 K": [0.0078, 0.078, 0.77, 7.5], "600 K": [0.0072, 0.072, 0.72, 6.9], "900 K": [0.0064, 0.064, 0.64, 6.0]}, "third": {"300 K": [0.005, 0.05, 0.48, 4.4], "600 K": [0.0044, 0.043, 0.43, 4.1], "900 K": [0.0039, 0.039, 0.39, 3.7]}}, "undoped_seebeck_coefficient_microvolt_per_K": {"900 K": -645}, "undoped_seebeck_coefficient_with_scattering_by_density_of_states_microvolt_per_K": {"900 K": -918}, "undoped_seebeck_coefficient_by_axis_microvolt_per_K": {"best conducting": {"900 K": -692}, "second": {"900 K": -576}, "third": {"900 K": -616}}, "undoped_conductivity_over_relaxation_time_1e18_per_ohm_m_s": {"900 K": 0.00049}, "undoped_conductivity_over_relaxation_time_by_axis_1e18_per_ohm_m_s": {"best conducting": {"900 K": 0.00077}, "second": {"900 K": 0.00042}, "third": {"900 K": 0.00028}}, "undoped_carriers_of_each_sign_per_cm3": {"900 K": 1e+16}, "fermi_level_below_the_valence_band_top_eV": {"300 K": [-0.13, -0.07, -0.01, 0.09], "600 K": [-0.32, -0.2, -0.08, 0.06], "900 K": [-0.54, -0.36, -0.18, 0.02]}, "conductivity_mass_in_electron_masses": {"300 K": [3.0, 3.0, 3.0, 3.1], "600 K": [3.3, 3.3, 3.3, 3.5], "900 K": [3.7, 3.7, 3.7, 4.0]}, "seebeck_mass_in_electron_masses": {"300 K": [3.7, 3.7, 3.8, 3.9], "600 K": [3.7, 3.7, 3.7, 3.6], "900 K": [3.4, 3.4, 3.4, 3.3]}, "highest_power_factor_over_relaxation_time_1e10_W_per_m_K2_s": {"300 K": 11, "600 K": 23, "900 K": 29}, "doping_at_that_power_factor_per_cm3": {"300 K": 7e+20, "600 K": 1e+21, "900 K": 1e+21}, "seebeck_coefficient_at_that_power_factor_microvolt_per_K": {"300 K": 134, "600 K": 167, "900 K": 202}, "gap_of_these_bands_eV": 1.6}, "structure": {"cell": {"a": 4.943, "b": 4.941, "c": 5.217, "alpha": 63.92, "beta": 63.77, "gamma": 84.57}, "sites": [["Ag", "1a", 0, 0, 0], ["Ag", "1a", 0.2493, 0.817, 0.4754], ["Cu", "1a", 0.3914, 0.6081, 0.032], ["P", "1a", 0.6972, 0.2441, 0.5153], ["O", "1a", 0.0062, 0.4254, 0.3734], ["O", "1a", 0.4409, 0.3694, 0.7192], ["O", "1a", 0.6313, 0.2416, 0.2531], ["O", "1a", 0.7284, 0.9109, 0.7309]], "relaxed_in": "r²SCAN", "starting_structure": "a calculated one from the Alexandria database"}, "ground_state": {"method": "r²SCAN", "program": "dft", "energy_above_hull_meV_per_atom": 67, "magnetic_order": "none"}, "notes_on_the_results": {"notes": ["The bands are r²SCAN's, corrected by a fit to HSE06's own levels at 87 k-points. Near the edges the fit misses a point that is left out of it by about 7 meV, on average.", "The bands have a gap of 1.60 eV, against a gap of 0.65 eV in r²SCAN with spin–orbit coupling.", "Within 0.3 eV of their top, the valence bands have maxima at a point near k = (−0.32, 0.51, 0.12) (2 valleys, in one spin–orbit branch) and at the zone-boundary point k = (0.5, −0.5, 0) (one valley, in one spin–orbit branch, 0.04 eV lower). Here k is in the reciprocal axes of the conventional cell. Valleys with a barrier of under 15 meV between them count as one. Where the coupling parts the spins, a valley that is named for a point may lie beside it.", "At 900 K and light doping, the undoped crystal's own electrons and holes shrink the second set's values, which then hang on the gap.", "The undoped values hang on the gap, and the coefficient above all on the assumption that electrons and holes have the same relaxation time. At 900 K they hold only for a perfect crystal, since a real one's defects can outnumber so few carriers. At 900 K the coefficient can be tens of μV/K off, since the sums count no state over 18 kT from the Fermi level. At 300 and 600 K the gap is too wide for the sums to give them.", "The highest power factor is sought among the dopings of 10¹⁷ to 10²¹ per cm³ that give the coefficient the carriers' own sign, and leave the Fermi level within 0.5 eV of the gap. At 600 and 900 K it is still rising at one of those limits."]}, "run_times": {"this_property": ["r²SCAN+SOC single point with band energies, 8 runs (8 atoms, 180 k-points): from 12 s (bands at 7 k-points) to 57 s (bands at 133 k-points) on 16 vCPUs, summing to 3.6 min.", "Gaussian-process model of a hybrid's correction to the bands, 4 runs: 3 to 5 s each on 4 vCPUs (Intel Xeon), summing to 16 s.", "HSE06+SOC single point with band energies, 3 runs (8 atoms, 36 k-points, light settings): from 75 s (bands at 20 k-points) to 1.8 min (bands at 28 k-points) on 16 vCPUs (AMD EPYC), summing to 4.5 min.", "BoltzTraP2, band interpolation and Boltzmann transport (8 atoms, 8 bands, 584 irreducible k-points): 15 s on 4 vCPUs (Intel Xeon).", "BoltzTraP2, band interpolation and search for valleys (8 atoms, 8 bands, 584 irreducible k-points): 10 s on 4 vCPUs (Intel Xeon).", "Together these used 2.2 vCPU-hours."]}}